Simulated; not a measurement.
{"formula": "Ag3MoO3F3", "space_group": "R3", "property": "lattice thermal conductivity", "of": {"temperature_K": 300}, "method": {"name": "the phonons' Boltzmann equation by relaxation times, with three-phonon and isotope scattering, and wave-like tunnelling between branches, on forces from r²SCAN", "program": "The DFT code and phono3py 4.13, with our own scripts for the force constants", "known_error": "In our tests near 300 K, some in PBEsol, crystals that were too anharmonic for this method or had imaginary modes came out at 0.3 to 4 times the measured value."}, "notes": ["The crystal is taken as perfectly ordered, and any mixing of its elements on one kind of site, as in a solid solution, would usually lower the conductivity, and greatly if their masses differ widely.", "An element's sites are numbered in the order in which the structure lists them.", "Wavevectors q are in the reciprocal axes of the conventional cell.", "The remaining notes are on the crystal's structure and ground state.", "r²SCAN puts Cu's and Ag's filled d levels too high, so such a compound's gap is typically 0.8 to 1.5 eV too narrow, and can close."], "caution": "Some of these results are doubtful; see the notes after them.", "values": {"conductivity_W_per_m_K": null}, "structure": {"cell": {"a": 5.918, "c": 13.725}, "sites": [["Ag", "3a", 0, 0, 0], ["Ag", "3a", 0, 0, 0.2258], ["Ag", "3a", 0, 0, 0.4858], ["Mo", "3a", 0, 0, 0.7522], ["O", "9b", 0.0285, 0.2842, 0.8062], ["F", "9b", 0.0928, 0.6929, 0.313]], "relaxed_in": "r²SCAN", "starting_structure": "a calculated one from the Open Quantum Materials Database"}, "ground_state": {"method": "r²SCAN", "program": "dft", "energy_above_hull_meV_per_atom": 0, "magnetic_order": "none"}, "notes_on_the_results": {"notes": ["The conductivity isn't settled, since the fitted force constants give imaginary phonons, among them one of 17i cm⁻¹ at q = (1/2, 0, 1/2) (in the Brillouin zone of R3), with 67% of its kinetic energy on Ag (32% on Ag1 and 28% on Ag2), 16% on F and 14% on O, so the crystal may be unstable at 0 K in this method, though the error from the fit or the k-points can be as large in a soft mode.", "With the imaginary modes simply left out, phono3py gives 0.80 W/(m K) at 300 K, as a mean over directions, with principal values from 0.66 to 0.87. That is by relaxation times and tunnelling, and without four-phonon scattering. It may be far off, and counts as no value. In our test in DFT, five real crystals with modes of up to 110i cm⁻¹ came out at 0.3 to 1.9 times their measured conductivities.", "Its harmonic spectrum, by frozen waves, leaves it unsettled whether any mode is imaginary. The lowest came out at 11i cm⁻¹ at q = (1/2, 0, 1/2)."]}, "run_times": {"this_property": ["Drawing of randomly displaced supercells: 2 s on 4 vCPUs (AMD EPYC).", "r²SCAN single point, 112 runs: from 7 s (30 atoms, 6 k-points) to 28 s (40 atoms, 12 k-points) on 4 vCPUs (AMD EPYC), summing to 29 min.", "r²SCAN single point, 34 runs (50 atoms): from 8 s to 15 s (both of those: 2×2×2 k-mesh) on 16 vCPUs, summing to 5.8 min.", "r²SCAN DFPT permittivity and Born charges with their ground state (10 atoms, 5×5×5 k-mesh, further k-points of its own for the field's response): 13 s on 16 vCPUs (AMD EPYC).", "phono3py, harmonic phonons, after a fit of force constants to given forces (10 atoms, 1,215 q-points): 78 s on 16 vCPUs (AMD EPYC).", "phono3py, phonon Boltzmann transport by relaxation times with three-phonon scattering, after a fit of force constants to given forces (10 atoms, 1,215 q-points): 4.5 min on 16 vCPUs (AMD EPYC).", "Together these used 5.1 vCPU-hours."]}}